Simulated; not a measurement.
{"material": "amorphous SiO₂/largely crystalline HfO₂ with an oxide layer of 50% Ge and 50% La", "family": "dipole layers between amorphous silica and largely crystalline hafnia", "design": {"dopant": "Ge", "codopant": "La", "share": 50}, "added_cations_1e14_per_cm2": {"Ge": 3.63, "La": 3.63}, "method": "Learned potentials made this structure. NEP89 quenched the two films, and PET-MAD relaxed them, and then, with every mass set to 25 u, melted the middle of the stack at 5000 K, held it at 3200 K for 4.5 ps, cooled it to 1400 K in 9 ps and then to 100 K, and relaxed it. r²SCAN at 500 eV (PAW, Γ point, dipole correction) then relaxed it for up to 12 steps, towards 0.12 eV/Å. Atoms tagged 0 stayed where the potentials put them, and those tagged 2 moved as one body. The undoped stacks' and crystalline oxides' values were calculated beforehand in the DFT code, with the same PAW files. A threshold shift is the vacuum step of a blank, which is the same stack with a layer of HfO₂, less this stack's.", "check_against_measurements": "This method missed its check: for six elements, differences between mean shifts were 0.32 V off, where 0.25 was allowed and predicting no change gives 0.44. That supports a large change's direction, and not its size. The other quantities are unchecked. No measured shift was compared for Ge.", "limits": "There is no silicon channel, gate metal or fixed charge, and the layer was put at the interface by hand. The potentials have no explicit long-range electrostatics. PET-MAD's energies favour large dipoles more than r²SCAN's do, so it probably exaggerates differences between layers. The slab's free faces can set its gap. The melt's height is fixed by an assumed volume for each oxide, which the added thickness mostly repeats.", "note": "This is one small glass. Its step scatters from glass to glass by 0.6 to 1.2 V, depending on the layer, so only the mean of many is a prediction. A state's shares are as the DFT code divides it among the atoms, and another division would give other shares.", "zero_of_the_shifts": "The blank only adds HfO₂ to HfO₂, which should shift nothing, yet its vacuum step lies 0.26 ± 0.05 V from that of the stack with no layer, for an unknown cause. So the zero of these shifts is unsure by about that much, and those from the blank were mostly more negative than the measured ones.", "threshold_shift_of_all_cells_V": {"mean": -0.325, "standard_error": 0.071, "cells": 128, "mean_from_the_stack_with_no_layer": -0.06}, "r2SCAN": {"vacuum_step_hafnia_less_silica_eV": -2.039, "slab_gap_eV": 3.73, "highest_filled_state_shares": {"Si": 0.02, "O": 0.91, "Hf": 0.04, "La": 0.03, "Ge": 0.0}, "lowest_empty_state_shares": {"Si": 0.0, "O": 0.4, "Hf": 0.6, "La": 0.0, "Ge": 0.0}, "threshold_shift_V": 1.418, "largest_force_left_eV_per_angstrom": 0.065, "dopants": {"Ge": {"effective_coordination_number": 4.16, "oxygen_bond_angstrom": 1.776, "share_of_its_oxygens_on_Si": 0.24, "share_of_its_oxygens_on_Hf": 0.76}, "La": {"effective_coordination_number": 4.74, "oxygen_bond_angstrom": 2.41, "share_of_its_oxygens_on_Si": 0.62, "share_of_its_oxygens_on_Hf": 0.48}}, "Si_O_Si_bridges": 39, "oxygens_on_one_Si": 19, "O_O_bonds": 0}, "structure_from_the_learned_potentials": {"cell_angstrom": [10.5, 10.5, 30.0], "elements": "Si O O Si Si O O O O Si O O O Si O Si O Si O O O O Si O Si Si Si Si O O Si O O O Si Si Si Si O O O O Si O O O Si O O O O O O O O Si O O O O O O O O O Si O Si O Si O Si O O O Hf O O Hf O Hf Hf Hf O O Hf Hf O Hf O O O Hf O Hf O O O O O Hf Hf O O Hf O Hf O O O O O O Hf Hf O O Hf O O O O O Hf O Hf O O O Hf O Hf O O O Hf Hf O O Hf O O O O La O O O O Ge O O La Ge Ge O O O O La O O Ge O O La", "tags": "0111101011101010110111000111001100110100100001010011111111011110001000012122112121212112222112111121222122111121111221221211222222122112121121211111111111111111111111", "positions_angstrom": [[6.169, 8.598, 8.766], [9.683, 8.658, 12.858], [9.924, 3.262, 9.803], [0.275, 8.689, 11.691], [0.811, 2.845, 13.703], [3.147, 6.063, 7.007], [2.055, 6.439, 20.367], [7.966, 6.501, 6.264], [5.626, 7.988, 10.187], [9.696, 5.633, 18.671], [5.644, 1.714, 13.915], [3.481, 0.656, 8.427], [7.413, 3.142, 12.148], [1.668, 5.991, 7.698], [1.186, 10.022, 11.856], [1.436, 3.488, 6.398], [8.064, 7.465, 11.01], [1.985, 0.259, 13.037], [7.749, 8.847, 8.958], [1.133, 4.916, 10.95], [5.083, 1.166, 10.475], [1.324, 7.438, 11.727], [9.06, 3.06, 6.744], [9.16, 4.525, 7.388], [2.323, 1.757, 8.615], [10.301, 4.062, 11.139], [7.625, 4.713, 12.171], [2.0, 6.268, 10.77], [2.502, 4.258, 5.385], [5.231, 5.897, 5.607], [8.848, 7.91, 9.664], [0.015, 2.95, 12.305], [0.892, 1.212, 9.136], [1.892, 6.64, 9.177], [6.492, 7.205, 11.362], [10.334, 3.576, 16.447], [6.396, 6.218, 6.751], [6.543, 5.218, 14.95], [6.425, 4.864, 7.688], [9.197, 1.808, 7.777], [3.46, 2.724, 18.344], [5.918, 7.503, 7.607], [6.14, 3.351, 7.111], [2.119, 2.193, 7.062], [5.834, 2.175, 8.181], [2.95, 2.634, 9.863], [3.899, 4.96, 6.035], [3.466, 6.178, 11.36], [10.445, 3.09, 5.804], [4.702, 3.563, 6.362], [1.993, 6.047, 14.452], [3.097, 1.173, 12.248], [9.102, 5.054, 11.594], [6.142, 7.79, 12.822], [3.476, 7.668, 15.818], [3.839, 2.119, 11.136], [4.492, 3.282, 11.972], [8.918, 0.895, 10.264], [7.493, 2.953, 6.229], [2.256, 3.51, 13.663], [9.971, 5.051, 17.044], [10.164, 8.672, 10.176], [7.639, 5.301, 13.747], [9.209, 6.753, 8.595], [0.376, 6.528, 6.777], [5.028, 0.92, 8.846], [6.462, 5.567, 11.407], [9.854, 1.72, 9.26], [5.696, 10.062, 8.346], [9.309, 6.097, 7.147], [1.32, 4.409, 7.758], [2.66, 2.218, 17.015], [7.348, 10.132, 22.797], [8.057, 5.794, 18.668], [2.094, 2.396, 24.563], [5.598, 3.768, 23.087], [1.034, 1.237, 13.935], [2.415, 5.48, 17.629], [3.85, 6.352, 24.19], [2.156, 8.965, 20.861], [2.098, 3.766, 23.09], [5.477, 9.526, 19.328], [9.097, 9.018, 23.09], [1.666, 1.37, 19.923], [5.601, 5.206, 24.614], [8.72, 10.014, 19.272], [0.482, 7.804, 20.468], [7.346, 7.606, 22.606], [0.35, 6.353, 24.19], [0.345, 7.605, 22.606], [9.098, 7.648, 24.563], [6.051, 5.971, 20.565], [2.347, 10.196, 19.112], [5.6, 10.456, 24.613], [3.351, 9.621, 16.043], [9.084, 8.804, 20.944], [1.275, 3.067, 16.939], [8.954, 3.571, 21.002], [2.095, 7.646, 24.565], [4.616, 7.52, 18.907], [2.097, 9.017, 23.091], [7.35, 6.353, 24.189], [3.843, 7.605, 22.607], [1.761, 8.718, 17.311], [0.348, 1.104, 24.188], [0.348, 10.131, 22.8], [0.243, 2.678, 20.486], [5.584, 3.09, 20.931], [4.088, 9.803, 17.95], [9.305, 1.362, 19.865], [0.344, 2.355, 22.604], [5.243, 9.73, 15.431], [0.287, 9.479, 19.161], [4.168, 3.167, 13.953], [7.693, 7.065, 20.508], [9.098, 10.456, 24.613], [3.841, 2.355, 22.604], [7.396, 2.381, 20.402], [0.35, 4.882, 22.8], [2.099, 10.455, 24.614], [2.097, 3.653, 20.918], [5.595, 2.398, 24.559], [3.628, 2.277, 15.737], [4.212, 6.807, 20.674], [2.101, 5.205, 24.615], [3.848, 1.104, 24.188], [9.095, 2.398, 24.559], [3.848, 4.881, 22.8], [5.596, 7.647, 24.562], [9.098, 3.769, 23.088], [6.624, 6.536, 15.853], [7.349, 1.104, 24.186], [3.847, 10.131, 22.8], [6.923, 0.497, 19.68], [5.463, 8.599, 21.065], [5.597, 9.019, 23.089], [3.755, 2.46, 20.317], [7.343, 2.357, 22.603], [9.188, 2.54, 16.983], [1.737, 6.697, 16.189], [9.099, 5.206, 24.613], [9.558, 6.252, 20.448], [7.349, 4.884, 22.798], [9.049, 9.631, 17.307], [3.678, 7.108, 13.397], [0.37, 4.442, 19.27], [0.025, 7.09, 18.435], [5.035, 4.945, 14.375], [4.111, 0.488, 20.107], [7.458, 2.688, 17.004], [2.695, 9.722, 14.061], [6.777, 3.973, 16.018], [8.202, 8.101, 14.385], [6.289, 0.529, 15.012], [10.478, 8.634, 17.324], [2.166, 0.666, 17.165], [6.76, 1.162, 16.608], [10.395, 7.725, 15.808], [7.631, 10.384, 14.088], [5.759, 5.589, 18.037], [6.951, 3.205, 18.59], [7.288, 8.461, 19.084], [2.193, 5.011, 19.305], [10.341, 3.516, 14.833], [3.942, 4.878, 19.717], [7.403, 1.007, 11.875]]}, "structure_after_r2SCAN": {"cell_angstrom": [10.5, 10.5, 30.0], "elements": "Si O O Si Si O O O O Si O O O Si O Si O Si O O O O Si O Si Si Si Si O O Si O O O Si Si Si Si O O O O Si O O O Si O O O O O O O O Si O O O O O O O O O Si O Si O Si O Si O O O Hf O O Hf O Hf Hf Hf O O Hf Hf O Hf O O O Hf O Hf O O O O O Hf Hf O O Hf O Hf O O O O O O Hf Hf O O Hf O O O O O Hf O Hf O O O Hf O Hf O O O Hf Hf O O Hf O O O O La O O O O Ge O O La Ge Ge O O O O La O O Ge O O La", "tags": "0111101011101010110111000111001100110100100001010011111111011110001000012122112121212112222112111121222122111121111221221211222222122112121121211111111111111111111111", "positions_angstrom": [[6.169, 8.598, 8.766], [9.785, 8.58, 12.847], [9.931, 3.27, 9.78], [0.339, 8.687, 11.655], [0.82, 2.888, 13.67], [3.147, 6.063, 7.007], [2.111, 6.492, 20.269], [7.966, 6.501, 6.264], [5.615, 7.999, 10.181], [9.757, 5.687, 18.619], [5.679, 1.749, 13.873], [3.481, 0.656, 8.427], [7.442, 3.177, 12.112], [1.668, 5.991, 7.698], [1.175, 10.068, 11.82], [1.436, 3.488, 6.398], [8.057, 7.499, 11.019], [1.963, 0.312, 13.001], [7.749, 8.847, 8.958], [1.154, 4.941, 10.949], [5.074, 1.17, 10.473], [1.453, 7.493, 11.684], [9.06, 3.06, 6.744], [9.16, 4.525, 7.388], [2.323, 1.757, 8.615], [10.318, 4.088, 11.1], [7.651, 4.744, 12.106], [2.056, 6.261, 10.751], [2.502, 4.258, 5.385], [5.231, 5.897, 5.607], [8.849, 7.911, 9.662], [0.038, 2.986, 12.268], [0.892, 1.212, 9.136], [1.892, 6.64, 9.177], [6.485, 7.206, 11.336], [10.367, 3.632, 16.391], [6.396, 6.218, 6.751], [6.571, 5.247, 14.877], [6.425, 4.864, 7.688], [9.197, 1.808, 7.777], [3.465, 2.808, 18.298], [5.918, 7.503, 7.607], [6.14, 3.351, 7.111], [2.119, 2.193, 7.062], [5.834, 2.175, 8.181], [2.956, 2.66, 9.839], [3.899, 4.96, 6.035], [3.522, 6.138, 11.339], [10.445, 3.09, 5.804], [4.702, 3.563, 6.362], [2.006, 6.075, 14.402], [3.084, 1.22, 12.22], [9.122, 5.093, 11.525], [6.124, 7.773, 12.799], [3.489, 7.735, 15.739], [3.844, 2.148, 11.108], [4.513, 3.307, 11.935], [8.934, 0.878, 10.259], [7.493, 2.953, 6.229], [2.278, 3.524, 13.666], [10.021, 5.109, 16.996], [10.183, 8.646, 10.165], [7.668, 5.342, 13.681], [9.209, 6.753, 8.595], [0.376, 6.528, 6.777], [5.028, 0.92, 8.846], [6.478, 5.572, 11.337], [9.854, 1.72, 9.26], [5.696, 10.062, 8.346], [9.309, 6.097, 7.147], [1.32, 4.409, 7.758], [2.694, 2.279, 16.956], [7.418, 10.18, 22.724], [8.117, 5.858, 18.616], [2.164, 2.444, 24.49], [5.668, 3.816, 23.015], [1.004, 1.274, 13.906], [2.491, 5.528, 17.56], [3.92, 6.399, 24.118], [2.247, 8.992, 20.798], [2.168, 3.814, 23.017], [5.543, 9.604, 19.244], [9.167, 9.066, 23.017], [1.735, 1.42, 19.901], [5.67, 5.254, 24.541], [8.792, 10.079, 19.211], [0.553, 7.856, 20.393], [7.416, 7.654, 22.533], [0.42, 6.401, 24.118], [0.415, 7.653, 22.533], [9.168, 7.695, 24.491], [6.104, 6.061, 20.509], [2.401, 10.259, 19.043], [5.67, 10.504, 24.54], [3.385, 9.683, 15.985], [9.143, 8.856, 20.88], [1.316, 3.127, 16.856], [9.021, 3.632, 20.934], [2.165, 7.694, 24.493], [4.684, 7.602, 18.825], [2.167, 9.065, 23.019], [7.42, 6.4, 24.117], [3.912, 7.653, 22.534], [1.805, 8.786, 17.267], [0.418, 1.151, 24.115], [0.418, 10.178, 22.727], [0.307, 2.738, 20.406], [5.654, 3.145, 20.872], [4.138, 9.87, 17.88], [9.368, 1.419, 19.823], [0.414, 2.402, 22.531], [5.267, 9.773, 15.361], [0.355, 9.534, 19.129], [4.199, 3.203, 13.904], [7.752, 7.133, 20.428], [9.168, 10.504, 24.541], [3.911, 2.402, 22.532], [7.461, 2.445, 20.319], [0.42, 4.93, 22.728], [2.168, 10.503, 24.541], [2.164, 3.721, 20.851], [5.665, 2.445, 24.486], [3.696, 2.305, 15.705], [4.256, 6.897, 20.58], [2.171, 5.252, 24.542], [3.918, 1.151, 24.116], [9.165, 2.445, 24.487], [3.918, 4.929, 22.727], [5.666, 7.695, 24.489], [9.168, 3.816, 23.015], [6.673, 6.557, 15.793], [7.419, 1.152, 24.114], [3.917, 10.178, 22.727], [6.993, 0.566, 19.61], [5.523, 8.681, 20.987], [5.667, 9.066, 23.016], [3.824, 2.513, 20.255], [7.413, 2.405, 22.53], [9.233, 2.6, 16.957], [1.774, 6.737, 16.12], [9.169, 5.254, 24.541], [9.629, 6.306, 20.387], [7.419, 4.931, 22.725], [9.127, 9.715, 17.252], [3.67, 7.215, 13.316], [0.436, 4.495, 19.201], [0.072, 7.154, 18.375], [5.058, 4.98, 14.329], [4.178, 0.553, 20.035], [7.501, 2.73, 16.934], [2.693, 9.785, 14.018], [6.819, 3.999, 15.937], [8.253, 8.095, 14.324], [6.328, 0.561, 14.959], [10.531, 8.686, 17.253], [2.195, 0.734, 17.13], [6.825, 1.191, 16.548], [10.428, 7.765, 15.756], [7.662, 10.393, 14.041], [5.82, 5.659, 17.951], [6.989, 3.258, 18.517], [7.358, 8.525, 19.007], [2.275, 5.045, 19.226], [10.335, 3.573, 14.781], [4.023, 4.959, 19.655], [7.41, 1.038, 11.849]]}, "run_times": ["melt and quench of 2 cells with the learned potential PET-MAD, 64 runs (166 atoms): 2,904 to 7,029 s each on 4 vCPUs (AMD EPYC, Intel Xeon).", "r²SCAN relaxation, 128 runs (166 atoms): 100 to 1,535 s each on 16 vCPUs (AMD EPYC, Intel Xeon).", "HSE06 single point, 4 runs (166 atoms): 404 to 807 s each on 16 vCPUs (AMD EPYC, Intel Xeon)."]}